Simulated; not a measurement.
{"formula": "Ba(AsF6)2", "space_group": "P1", "property": "point defect", "of": {"defect": "interstitial As"}, "method": {"name": "HSE06 supercell at one k-point, with the atoms held where r²SCAN+rVV10 left them after a search in PBEsol, and corrected for its size", "program": "VASP 6.6.1, with our DFT code for the band gap and the permittivities, and pydefect 0.10.1 for the correction"}, "notes": ["Charges from +3 to +1 were calculated, in a supercell of 60 atoms whose images lie 9.8 Å apart. There, at one mean-value k-point, away from Γ, VASP relaxed twelve defect structures with PBEsol, and then, with r²SCAN+rVV10, the best at each charge that the defect held. A relaxation stops, often at its first step in the second functional, once it is predicted to gain under 4 meV more in the first or 8 meV in the second, and that gain is counted. One that runs out of steps may have up to 50 meV left. The size correction (after Kumagai and Oba) uses a static permittivity of 3.8 to 4.9 by axis.", "Only its likeliest places were calculated, so a lower one may have been missed. Only the nearest neighbours are listed, so longer bonds may be left out.", "The remaining notes are on the crystal's structure and ground state.", "The gap of a halide in r²SCAN+rVV10 is typically 25 to 35% too narrow, by our tests."], "caution": "Some of these results are doubtful; see the notes after them.", "values": {"host_band_gap_eV": 8.05, "stable_charges": null, "transition_levels": [{"charges": "+3/+1", "above_valence_band_eV": 2.55, "below_conduction_band_eV": 5.5}, {"charges": "+1/0", "above_valence_band_eV": null, "below_conduction_band_eV": null}]}, "structure": {"cell": {"a": 4.907, "b": 5.307, "c": 9.556, "alpha": 76.6, "beta": 74.54, "gamma": 62.52}, "sites": [["Ba", "1a", 0, 0, 0], ["As", "1a", 0.4859, 0.5433, 0.2646], ["As", "1a", 0.9002, 0.6747, 0.7371], ["F", "1a", 0.0508, 0.512, 0.9065], ["F", "1a", 0.1001, 0.8836, 0.7138], ["F", "1a", 0.0845, 0.7476, 0.2861], ["F", "1a", 0.2105, 0.407, 0.652], ["F", "1a", 0.4546, 0.4612, 0.0965], ["F", "1a", 0.4509, 0.2412, 0.3538], ["F", "1a", 0.5191, 0.8523, 0.1496], ["F", "1a", 0.5228, 0.6446, 0.4104], ["F", "1a", 0.5892, 0.9331, 0.8489], ["F", "1a", 0.6913, 0.4653, 0.7942], ["F", "1a", 0.7356, 0.8453, 0.5885], ["F", "1a", 0.8889, 0.3548, 0.2093]], "relaxed_in": "r²SCAN+rVV10", "starting_structure": "a guess, made by putting other elements into another crystal's structure, and relaxing or resizing it with learned potentials"}, "ground_state": {"method": "r²SCAN+rVV10", "program": "our DFT code", "energy_above_hull_meV_per_atom": 0, "magnetic_order": "none"}, "notes_on_the_results": {"notes": ["VASP then ran HSE06 on three of the defect's structures and on the perfect cell, with the atoms held. Those are the states that were stable in r²SCAN or might become so, and the hybrid hasn't tested any other charge. The valence-band top is the perfect cell's highest level, moved by r²SCAN's step from its k-point to the true top, and the gap of 8.1 eV is HSE06's by our DFT code.", "The study in r²SCAN has these doubts. No charge more negative than +1 was calculated. The defect may rearrange again to take more carriers, so which of those are stable isn't known. The hybrid ran only on its structures, so a level beside a charge of 0 isn't settled here either.", "As the Fermi level rises through the gap, the defect's charge seems to go from +3 to +1, then 0. (+3/+1) lies 2.55 eV above the valence-band top and 5.50 eV below the conduction-band bottom. It takes more than one electron at once (negative U), and there the charge +2 lies 1.02 eV higher. (+1/0) isn't settled: at a charge of 0, its electron might trap itself in so polar a crystal, and no distortion that would trap it was calculated. It isn't known whether the defect can turn negative.", "Counting from the valence-band top, the study from r²SCAN+rVV10's energies, in the same gap, has (+3/+1) at 2.51 eV; (+1/0) not settled. Not all of that study's levels are settled.", "At a charge of +3, it has 5 F at 1.83 to 2.10 Å. At a charge of +1, it has 3 F at 1.71 to 1.86 Å, and one F atom has moved 1.1 Å off its site.", "At a charge of +3 and +1 at least one starting structure didn't settle, or rearranged the whole cell, and is left out. The search stops at a charge of +3, though the defect has more electrons to lose. So a level may be missing where the Fermi level is low.", "HSE06 often makes so wide a gap too narrow, by a few tenths of an eV or, in the widest, by over 2 eV, so levels may lie further from one edge or both than is given, and one just inside the true gap may be missed."], "on_the_method": {"known_error": "This sort of defect wasn't checked systematically, but donors' levels deeper than 0.1 eV were 0.3 eV from measured ones on average, and anion vacancies' 0.5 eV."}}, "run_times": {"this_property": ["Our DFT code, r²SCAN single point (15 atoms, 60 k-points): 22 s on 4 vCPUs (AMD EPYC).", "Our DFT code, r²SCAN single point (15 atoms, 192 k-points): 12 s on 16 vCPUs (AMD EPYC).", "Our DFT code, r²SCAN single point with band energies, 2 runs (15 atoms, 60 k-points): 9 s (bands at 52 k-points) and 17 s (bands at 176 k-points) on 16 vCPUs (AMD EPYC).", "Our DFT code, HSE06 single point with band energies (15 atoms, 24 k-points, bands at 2 k-points): 84 s on 16 vCPUs (AMD EPYC).", "Our DFT code, r²SCAN single point with band energies (15 atoms, 96 k-points, bands at 4 k-points): 11 s on 16 vCPUs (AMD EPYC).", "Our DFT code, r²SCAN DFPT Γ-point phonons, permittivity and Born charges with their ground state (15 atoms, 60 k-points, further k-points of its own for the field's response): 45 s on 16 vCPUs (AMD EPYC).", "pydefect, finite-size charge corrections, 18 runs: 2 to 3 s each on 4 vCPUs (AMD EPYC), summing to 42 s.", "Its runs, timed or not, include those on the perfect crystal, and the semilocal search for the defect's structures."]}}